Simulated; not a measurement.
{"material": "HfGa₂ on 4H-SiC(0001)", "family": "contacts to silicon carbide", "design": {"semiconductor": "4H-SiC", "face": "(0001)", "contact": "HfGa2"}, "name": "HfGa₂ on 4H-SiC(0001)", "semiconductor": "4H-SiC", "semiconductor_face": "(0001)", "contact": "HfGa2", "contact_structure": "relaxed from COD 1522868", "contact_space_group": "I4_1/amd", "spin": "none, so any magnetic order is left out", "terminating_element": null, "segregated_element": null, "method": "Periodic cells of alternating semiconductor and contact, each with two interfaces and its own orientation of the contact, which takes the strain. The learned potential PET-MAD chose each cell's endings and arrangement. Our DFT code then relaxed all but the semiconductor's middle in r²SCAN (PAW, 480 eV). A barrier joins r²SCAN's Fermi level to the bulk's HSE06 band edges through the electrostatic potential in that middle, with spin–orbit coupling in the valence edge. It is the named face's, and the interface energy is the mean of that face's and the opposite one's. The interface energy is against the bulk semiconductor and the strained contact, whose strain energy is the learned potential's, at the chemical potentials given, which are in the middle of any range that is left free, and against the pure element for any added atoms. That with no reservoir has each cell at the potentials that favour it least, of those that the two crystals allow. A relaxation has settled once its forces are under 0.12 eV/Å and the next step promises under 0.03 eV, or once they are under 0.35 eV/Å and two steps have gained under 0.03 eV.", "check_against_measurements": {"summary": "This method failed its comparison with measurements on such contacts. Against 8 published barriers of cleanly laid or reacted contacts on bare 6H-SiC, it was 0.39 eV off (root mean square), and 0.18 eV too high on average. Seven more, on oxygen-covered 3C-SiC, were 0.71 eV too low. Over all 15, the difference between two contacts was 0.51 eV off, which is worse than the 0.41 eV of predicting none, and had the right sign in only 12 of 23 pairs that differ by 0.2 eV or more. Most compounds, and interface energies, are unchecked. The calculated gaps are 0.11 to 0.14 eV under the measured ones in Hara's thesis (Kyoto University). So these values are this method's, and aren't known to be a real contact's.", "properties": {}}, "notes": ["with one cell, the barrier is that of the arrangement found, and another search could give a different one", "on this polar face the barrier is rough, as the potential's slope in the semiconductor's middle is followed in a straight line to the face", "every interface is clean and at 0 K; the search lets the outer 3 to 4 Å of each crystal mix, which for a reactive metal can take up most or all of the contact, as that may be only 11 Å thick", "the search is short and can miss the lowest arrangement, and the barriers have no image lowering or band bending", "the k-mesh is shifted to leave out the zone's centre, so states at a band's very edge aren't sampled; a negative barrier means that the Fermi level lies in the band, and its size is rough", "VASP supplied the band edges' small steps from the k-mesh to the true extrema, and the spin–orbit shift", "the search could add or remove outer atoms, so the element that meets the contact needn't be the one that usually ends this face"], "electron_barrier_eV": 0.97, "hole_barrier_eV": 2.17, "hse06_band_gap_eV": 3.14, "interface_energy_J_per_m2": 1.92, "interface_energy_with_no_reservoir_J_per_m2": 2.32, "values_are": "means over the cells", "cells_without_a_result": 0, "barrier_standard_error_eV": 0.27, "barrier_standard_error_is": "from the 0.27 eV by which such a contact's cells usually scatter", "chemical_potentials_against_the_elements_eV": {"Si": -0.36, "C": -0.36, "Hf": -0.75, "Ga": -0.38}, "cells": [{"contact_face": "(001)", "contact_strains_percent": [-2.9, -6.5], "area_angstrom2": 73.7, "formula": "C81Ga70Hf40Si81", "electron_barrier_eV": 0.97, "hole_barrier_eV": 2.17, "interface_energy_J_per_m2": 1.92, "rough_electron_barrier_at_the_opposite_face_eV": 1.51, "k_mesh": [6, 2, 1], "largest_force_eV_per_angstrom": 0.099, "relaxation_settled": true, "thickest_mixed_layer_angstrom": 0.0, "contact_atoms": 110, "contact_atoms_over_3.6_angstrom_from_the_semiconductors": 90, "structure_from_the_learned_potential": {"lattice_angstrom": [[0.0, 5.327, 0.0], [-13.841, -2.664, 0.0], [5.154, -0.938, 47.737]], "species": ["Ga", "Hf", "Hf", "Hf", "Hf", "Ga", "Hf", "Ga", "Ga", "Ga", "Ga", "Ga", "Ga", "Ga", "Ga", "Hf", "Hf", "Hf", "Hf", "Hf", "C", "C", "C", "C", "C", "C", "C", "C", "C", "Si", "Si", "Si", "Si", "Si", "Si", "Si", "Si", "Si", "C", "C", "C", "C", "C", "C", "C", "C", "C", "Si", "Si", "Si", "Si", "Si", "Si", "Si", "Si", "Si", "C", "C", "C", "C", "C", "C", "C", "C", "C", "Si", "Si", "Si", "Si", "Si", "Si", "Si", "Si", "Si", "C", "C", "C", "C", "C", "C", "C", "C", "C", "Si", "Si", "Si", "Si", "Si", "Si", "Si", "Si", "Si", "C", "C", "C", "C", "C", "C", "C", "C", "C", "Si", "Si", "Si", "Si", "Si", "Si", "Si", "Si", "Si", "C", "C", "C", "C", "C", "C", "C", "C", "C", "Si", "Si", "Si", "Si", "Si", "Si", "Si", "Si", "Si", "C", "C", "C", "C", "C", "C", "C", "C", "C", "Si", "Si", "Si", "Si", "Si", "Si", "Si", "Si", "Si", "C", "C", "C", "C", "C", "C", "C", "C", "C", "Si", "Si", "Si", "Si", "Si", "Si", "Si", "Si", "Si", "C", "C", "C", "C", "C", "C", "C", "C", "C", "Si", "Si", "Si", "Si", "Si", "Si", "Si", "Si", "Si", "Hf", "Hf", "Hf", "Hf", "Hf", "Ga", "Ga", "Ga", "Ga", "Ga", "Ga", "Ga", "Ga", "Ga", "Ga", "Hf", "Hf", "Hf", "Hf", "Hf", "Ga", "Ga", "Ga", "Ga", "Ga", "Ga", "Ga", "Ga", "Ga", "Ga", "Hf", "Hf", "Hf", "Hf", "Hf", "Ga", "Ga", "Ga", "Ga", "Ga", "Ga", "Ga", "Ga", "Ga", "Ga", "Hf", "Hf", "Hf", "Hf", "Hf", "Ga", "Ga", "Ga", "Ga", "Ga", "Ga", "Ga", "Ga", "Ga", "Ga", "Hf", "Hf", "Hf", "Hf", "Hf", "Ga", "Ga", "Ga", "Ga", "Ga", "Ga", "Ga", "Ga", "Ga", "Ga", "Hf", "Hf", "Hf", "Hf", "Hf", "Ga", "Ga", "Ga", "Ga", "Ga", "Ga", "Ga", "Ga", "Ga", "Ga"], "cartesian_positions_angstrom": [[-9.009, 2.311, -15.126], [-0.663, 2.318, -15.137], [-3.405, -0.379, -15.079], [-11.72, 2.274, -15.128], [-9.008, -0.333, -15.186], [-6.202, -0.432, -14.858], [-6.281, 2.201, -14.857], [-0.651, 4.997, -14.667], [-11.729, -0.402, -14.567], [-3.472, 2.281, -14.508], [-13.224, 0.939, -12.961], [-1.889, 1.04, -12.869], [-10.06, -1.805, -12.998], [-4.984, 3.564, -12.793], [-7.899, 2.091, -12.437], [-7.553, -0.554, -12.376], [-2.204, 3.704, -12.262], [-12.728, -1.785, -12.136], [-10.616, 0.864, -12.124], [-4.582, 0.854, -12.088], [-6.159, 0.02, -10.441], [-10.836, 2.576, -10.442], [-12.253, -0.067, -10.441], [-4.592, 2.592, -10.453], [-3.096, -0.03, -10.439], [-9.198, -0.001, -10.438], [-7.688, 2.74, -10.408], [-0.0, 0.047, -10.334], [-1.537, 2.745, -10.324], [-4.629, 4.373, -9.806], [-6.18, 1.799, -9.8], [-9.217, 1.796, -9.801], [-10.731, -0.97, -9.803], [-3.028, 1.775, -9.777], [-12.349, 1.72, -9.763], [-0.024, 1.834, -9.751], [-7.688, -0.854, -9.714], [-1.52, 4.507, -9.705], [-4.622, 4.425, -7.901], [-9.231, 1.776, -7.896], [-10.754, -0.91, -7.896], [-6.154, 1.78, -7.894], [-3.078, 1.766, -7.878], [-12.31, 1.752, -7.867], [-13.834, -0.874, -7.856], [-7.687, -0.881, -7.848], [-1.546, 4.459, -7.831], [-4.619, 0.879, -7.264], [-10.763, 0.872, -7.26], [-12.299, -1.786, -7.253], [-3.084, 3.548, -7.245], [-7.691, 0.899, -7.244], [-6.147, 3.546, -7.242], [-9.23, 3.543, -7.241], [-13.845, 0.892, -7.219], [-1.535, 0.903, -7.222], [-1.538, 0.894, -5.337], [-12.3, -1.778, -5.355], [-13.842, 0.89, -5.334], [-9.226, -1.78, -5.349], [-10.762, 0.882, -5.359], [-6.15, 3.55, -5.35], [-7.689, 0.89, -5.352], [-3.08, 3.551, -5.351], [-4.615, 0.884, -5.362], [-13.838, -0.888, -4.72], [-10.765, -0.89, -4.726], [-12.3, 1.774, -4.725], [-7.689, -0.889, -4.726], [-9.228, 1.772, -4.725], [-4.614, 4.439, -4.725], [-6.15, 1.774, -4.726], [-1.541, 4.441, -4.721], [-3.08, 1.776, -4.724], [-13.841, -0.888, -2.836], [-10.765, -0.888, -2.836], [-12.303, 1.776, -2.836], [-7.69, -0.888, -2.836], [-9.227, 1.776, -2.836], [-4.614, 4.44, -2.836], [-6.152, 1.776, -2.836], [-1.538, 4.44, -2.836], [-3.076, 1.776, -2.836], [-12.303, 0.0, -2.205], [-9.227, 0.0, -2.205], [-10.765, 2.664, -2.205], [-6.152, 0.0, -2.205], [-7.69, 2.664, -2.205], [-3.076, 0.0, -2.205], [-4.614, 2.664, -2.205], [0.0, 0.0, -2.205], [-1.538, 2.664, -2.205], [-12.303, 0.0, -0.312], [-9.227, 0.0, -0.312], [-10.765, 2.664, -0.312], [-6.152, 0.0, -0.312], [-7.69, 2.664, -0.312], [-3.076, 0.0, -0.312], [-4.614, 2.664, -0.312], [0.0, 0.0, -0.312], [-1.538, 2.664, -0.312], [-13.841, -0.888, 0.312], [-10.765, -0.888, 0.312], [-12.303, 1.776, 0.312], [-7.69, -0.888, 0.312], [-9.227, 1.776, 0.312], [-4.614, 4.44, 0.312], [-6.152, 1.776, 0.312], [-1.538, 4.44, 0.312], [-3.076, 1.776, 0.312], [-13.841, -0.888, 2.199], [-10.765, -0.888, 2.199], [-12.303, 1.776, 2.199], [-7.69, -0.888, 2.199], [-9.227, 1.776, 2.199], [-4.614, 4.44, 2.199], [-6.152, 1.776, 2.199], [-1.538, 4.44, 2.199], [-3.076, 1.776, 2.199], [-1.538, 0.888, 2.83], [-12.303, -1.776, 2.83], [-13.841, 0.888, 2.83], [-9.227, -1.776, 2.83], [-10.765, 0.888, 2.83], [-6.152, 3.552, 2.83], [-7.69, 0.888, 2.83], [-3.076, 3.552, 2.83], [-4.614, 0.888, 2.83], [-1.531, 0.886, 4.724], [-12.302, -1.774, 4.738], [-13.832, 0.885, 4.734], [-9.226, -1.773, 4.739], [-10.764, 0.892, 4.744], [-6.158, 3.55, 4.726], [-7.698, 0.886, 4.735], [-3.072, 3.558, 4.72], [-4.618, 0.895, 4.72], [-13.841, -0.891, 5.356], [-10.764, -0.887, 5.359], [-12.301, 1.782, 5.363], [-7.687, -0.888, 5.359], [-9.228, 1.783, 5.364], [-4.62, 4.445, 5.322], [-6.163, 1.773, 5.343], [-1.526, 4.436, 5.34], [-3.07, 1.78, 5.321], [-3.071, 1.777, 7.197], [-4.618, 4.444, 7.199], [-1.522, 4.427, 7.234], [-6.167, 1.767, 7.239], [-10.764, -0.883, 7.264], [-0.008, 1.77, 7.266], [-12.304, 1.788, 7.276], [-7.677, -0.886, 7.273], [-9.224, 1.792, 7.278], [-4.616, 2.662, 7.787], [-3.071, -0.006, 7.79], [-1.557, 2.657, 7.87], [-12.31, 0.004, 7.874], [-9.219, 0.009, 7.878], [-6.128, -0.001, 7.883], [-0.01, 5.326, 7.9], [-7.68, 2.671, 7.906], [-10.765, 2.675, 7.91], [-4.621, 2.651, 9.637], [-3.065, -0.022, 9.643], [-9.214, 0.023, 9.77], [-12.322, 0.01, 9.769], [-1.58, 2.646, 9.805], [-10.77, 2.69, 9.835], [-6.107, -0.004, 9.833], [-7.668, 2.682, 9.848], [-0.025, -0.001, 9.845], [-3.174, 1.697, 10.316], [-4.512, 4.36, 10.328], [-6.082, 1.804, 10.377], [-1.605, 4.44, 10.382], [-10.766, -0.821, 10.398], [-0.017, 1.808, 10.419], [-12.312, 1.757, 10.424], [-9.223, 1.772, 10.434], [-7.682, -0.837, 10.434], [-10.774, 2.681, 12.458], [-2.211, 2.698, 12.513], [-13.831, 2.63, 12.489], [-5.448, 0.164, 12.506], [-7.718, 2.636, 12.499], [-10.726, 0.007, 12.836], [-5.037, 2.836, 12.93], [-8.06, -0.031, 12.929], [-2.639, 0.056, 12.942], [-13.387, -0.058, 12.932], [-9.357, -1.439, 14.614], [-12.14, 1.406, 14.656], [-3.816, 4.08, 14.832], [-1.065, 1.278, 14.797], [-6.61, 1.387, 14.87], [-9.404, 1.273, 15.13], [-3.843, 1.416, 15.167], [-12.11, -1.301, 15.144], [-1.041, 3.936, 15.169], [-6.601, 4.054, 15.173], [-7.967, 0.065, 17.167], [-5.251, 2.672, 17.172], [-13.523, -0.04, 17.18], [-10.752, 2.663, 17.153], [-2.412, 0.056, 17.138], [-5.188, 0.006, 17.176], [-2.478, 2.718, 17.188], [-10.748, -0.002, 17.181], [-8.038, 2.733, 17.153], [-13.479, 2.622, 17.152], [-6.606, 4.02, 19.158], [-3.832, 1.349, 19.154], [-12.138, -1.336, 19.171], [-9.365, 1.353, 19.167], [-1.062, 4.013, 19.152], [-6.599, 1.355, 19.612], [-3.832, 4.013, 19.626], [-12.135, 1.33, 19.619], [-9.372, -1.312, 19.624], [-1.064, 1.35, 19.614], [-5.22, 0.022, 21.434], [-2.447, 2.676, 21.435], [-10.756, 0.01, 21.447], [-7.983, 2.679, 21.436], [-13.525, 2.673, 21.429], [-7.986, 0.016, 21.88], [-5.217, 2.685, 21.882], [-13.524, 0.01, 21.883], [-10.755, 2.674, 21.875], [-2.451, 0.012, 21.882], [-9.377, -1.311, 23.883], [-6.607, 1.354, 23.88], [-1.059, 1.34, 23.883], [-12.139, 1.349, 23.884], [-3.835, 4.015, 23.882], [-9.368, 1.356, 23.888], [-6.603, 4.018, 23.889], [-1.058, 4.008, 23.89], [-12.126, -1.315, 23.888], [-3.826, 1.352, 23.888], [-8.0, 0.018, 25.883], [-5.22, 2.678, 25.875], [-13.508, 0.003, 25.883], [-10.754, 2.672, 25.893], [-2.444, 0.006, 25.881], [-10.756, 0.013, 26.378], [-8.0, 2.677, 26.339], [-2.442, 2.668, 26.308], [-13.511, 2.668, 26.35], [-5.222, 0.016, 26.304], [-9.388, 1.346, 28.193], [-6.6, 4.017, 28.12], [-1.058, 3.995, 28.128], [-12.129, -1.327, 28.162], [-3.829, 1.338, 28.133], [-9.366, -1.319, 28.626], [-6.601, 1.355, 28.581], [-1.046, 1.334, 28.608], [-12.174, 1.341, 28.673], [-3.807, 4.002, 28.576], [-10.736, 0.051, 30.639], [-7.97, 2.675, 30.624], [-2.402, 2.665, 30.632], [-13.549, 2.676, 30.714], [-5.208, 0.026, 30.549], [-7.956, 0.01, 30.613], [-5.23, 2.713, 30.566], [-13.541, -0.043, 30.732], [-10.778, 2.721, 30.643], [-2.398, 0.004, 30.607]]}, "structure_relaxed_in_r2scan": {"lattice_angstrom": [[0.0, 5.327, 0.0], [-13.841, -2.664, 0.0], [5.324, -0.952, 47.654]], "species": ["Ga", "Hf", "Hf", "Hf", "Hf", "Ga", "Hf", "Ga", "Ga", "Ga", "Ga", "Ga", "Ga", "Ga", "Ga", "Hf", "Hf", "Hf", "Hf", "Hf", "C", "C", "C", "C", "C", "C", "C", "C", "C", "Si", "Si", "Si", "Si", "Si", "Si", "Si", "Si", "Si", "C", "C", "C", "C", "C", "C", "C", "C", "C", "Si", "Si", "Si", "Si", "Si", "Si", "Si", "Si", "Si", "C", "C", "C", "C", "C", "C", "C", "C", "C", "Si", "Si", "Si", "Si", "Si", "Si", "Si", "Si", "Si", "C", "C", "C", "C", "C", "C", "C", "C", "C", "Si", "Si", "Si", "Si", "Si", "Si", "Si", "Si", "Si", "C", "C", "C", "C", "C", "C", "C", "C", "C", "Si", "Si", "Si", "Si", "Si", "Si", "Si", "Si", "Si", "C", "C", "C", "C", "C", "C", "C", "C", "C", "Si", "Si", "Si", "Si", "Si", "Si", "Si", "Si", "Si", "C", "C", "C", "C", "C", "C", "C", "C", "C", "Si", "Si", "Si", "Si", "Si", "Si", "Si", "Si", "Si", "C", "C", "C", "C", "C", "C", "C", "C", "C", "Si", "Si", "Si", "Si", "Si", "Si", "Si", "Si", "Si", "C", "C", "C", "C", "C", "C", "C", "C", "C", "Si", "Si", "Si", "Si", "Si", "Si", "Si", "Si", "Si", "Hf", "Hf", "Hf", "Hf", "Hf", "Ga", "Ga", "Ga", "Ga", "Ga", "Ga", "Ga", "Ga", "Ga", "Ga", "Hf", "Hf", "Hf", "Hf", "Hf", "Ga", "Ga", "Ga", "Ga", "Ga", "Ga", "Ga", "Ga", "Ga", "Ga", "Hf", "Hf", "Hf", "Hf", "Hf", "Ga", "Ga", "Ga", "Ga", "Ga", "Ga", "Ga", "Ga", "Ga", "Ga", "Hf", "Hf", "Hf", "Hf", "Hf", "Ga", "Ga", "Ga", "Ga", "Ga", "Ga", "Ga", "Ga", "Ga", "Ga", "Hf", "Hf", "Hf", "Hf", "Hf", "Ga", "Ga", "Ga", "Ga", "Ga", "Ga", "Ga", "Ga", "Ga", "Ga", "Hf", "Hf", "Hf", "Hf", "Hf", "Ga", "Ga", "Ga", "Ga", "Ga", "Ga", "Ga", "Ga", "Ga", "Ga"], "cartesian_positions_angstrom": [[-9.078, 2.119, -14.191], [-0.877, 2.369, -15.248], [-3.61, -0.38, -15.225], [-11.841, 2.353, -15.185], [-9.217, -0.38, -15.252], [-6.416, -0.389, -14.966], [-6.453, 2.245, -15.1], [-0.82, 5.034, -14.976], [-11.965, -0.308, -14.681], [-3.654, 2.28, -14.6], [-13.455, 1.159, -13.13], [-2.074, 0.935, -13.136], [-10.508, -1.61, -13.032], [-5.131, 3.664, -13.032], [-7.306, 2.166, -12.356], [-7.759, -0.495, -12.42], [-2.393, 3.624, -12.266], [-13.238, -1.489, -12.266], [-10.796, 0.96, -12.064], [-4.634, 0.9, -12.111], [-6.149, 0.01, -10.422], [-10.76, 2.593, -10.404], [-12.264, -0.016, -10.437], [-4.561, 2.575, -10.41], [-3.096, -0.068, -10.462], [-9.192, 0.024, -10.469], [-7.644, 2.721, -10.385], [0.027, 0.089, -10.319], [-1.488, 2.702, -10.384], [-4.612, 4.357, -9.811], [-6.13, 1.782, -9.753], [-9.178, 1.791, -9.786], [-10.733, -0.95, -9.824], [-3.003, 1.739, -9.8], [-12.33, 1.789, -9.763], [0.015, 1.838, -9.696], [-7.661, -0.854, -9.733], [-1.483, 4.494, -9.76], [-4.607, 4.421, -7.897], [-9.201, 1.779, -7.881], [-10.738, -0.895, -7.904], [-6.134, 1.775, -7.862], [-3.047, 1.755, -7.886], [-12.29, 1.77, -7.862], [-13.818, -0.862, -7.826], [-7.676, -0.88, -7.859], [-1.527, 4.45, -7.863], [-4.592, 0.874, -7.263], [-10.747, 0.882, -7.264], [-12.278, -1.773, -7.249], [-3.063, 3.542, -7.264], [-7.674, 0.894, -7.237], [-6.135, 3.549, -7.242], [-9.215, 3.55, -7.248], [-13.828, 0.904, -7.22], [-1.519, 0.891, -7.231], [-1.528, 0.889, -5.339], [-12.289, -1.774, -5.349], [-13.834, 0.896, -5.332], [-9.218, -1.777, -5.35], [-10.754, 0.884, -5.357], [-6.145, 3.551, -5.347], [-7.681, 0.888, -5.344], [-3.069, 3.547, -5.357], [-4.604, 0.882, -5.357], [-13.831, -0.886, -4.725], [-10.756, -0.888, -4.728], [-12.292, 1.778, -4.727], [-7.683, -0.889, -4.726], [-9.222, 1.774, -4.728], [-4.606, 4.437, -4.73], [-6.142, 1.773, -4.729], [-1.534, 4.44, -4.724], [-3.07, 1.774, -4.729], [-13.841, -0.888, -2.836], [-10.765, -0.888, -2.836], [-12.303, 1.776, -2.836], [-7.69, -0.888, -2.836], [-9.227, 1.776, -2.836], [-4.614, 4.44, -2.836], [-6.152, 1.776, -2.836], [-1.538, 4.44, -2.836], [-3.076, 1.776, -2.836], [-12.303, 0.0, -2.205], [-9.227, 0.0, -2.205], [-10.765, 2.664, -2.205], [-6.152, 0.0, -2.205], [-7.69, 2.664, -2.205], [-3.076, 0.0, -2.205], [-4.614, 2.664, -2.205], [0.0, 0.0, -2.205], [-1.538, 2.664, -2.205], [-12.303, 0.0, -0.312], [-9.227, 0.0, -0.312], [-10.765, 2.664, -0.312], [-6.152, 0.0, -0.312], [-7.69, 2.664, -0.312], [-3.076, 0.0, -0.312], [-4.614, 2.664, -0.312], [0.0, 0.0, -0.312], [-1.538, 2.664, -0.312], [-13.841, -0.888, 0.312], [-10.765, -0.888, 0.312], [-12.303, 1.776, 0.312], [-7.69, -0.888, 0.312], [-9.227, 1.776, 0.312], [-4.614, 4.44, 0.312], [-6.152, 1.776, 0.312], [-1.538, 4.44, 0.312], [-3.076, 1.776, 0.312], [-13.841, -0.888, 2.199], [-10.765, -0.888, 2.199], [-12.303, 1.776, 2.199], [-7.69, -0.888, 2.199], [-9.227, 1.776, 2.199], [-4.614, 4.44, 2.199], [-6.152, 1.776, 2.199], [-1.538, 4.44, 2.199], [-3.076, 1.776, 2.199], [-1.538, 0.888, 2.83], [-12.303, -1.776, 2.83], [-13.841, 0.888, 2.83], [-9.227, -1.776, 2.83], [-10.765, 0.888, 2.83], [-6.152, 3.552, 2.83], [-7.69, 0.888, 2.83], [-3.076, 3.552, 2.83], [-4.614, 0.888, 2.83], [-1.531, 0.884, 4.722], [-12.3, -1.775, 4.734], [-13.832, 0.884, 4.729], [-9.226, -1.773, 4.735], [-10.763, 0.891, 4.74], [-6.155, 3.55, 4.722], [-7.696, 0.885, 4.73], [-3.071, 3.555, 4.718], [-4.616, 0.893, 4.717], [-13.84, -0.892, 5.357], [-10.763, -0.886, 5.363], [-12.3, 1.78, 5.364], [-7.686, -0.889, 5.36], [-9.226, 1.782, 5.365], [-4.617, 4.443, 5.327], [-6.16, 1.773, 5.343], [-1.526, 4.434, 5.342], [-3.07, 1.778, 5.327], [-3.07, 1.773, 7.201], [-4.615, 4.441, 7.201], [-1.521, 4.426, 7.231], [-6.162, 1.77, 7.233], [-10.761, -0.882, 7.261], [-0.002, 1.77, 7.261], [-12.302, 1.786, 7.269], [-7.678, -0.886, 7.266], [-9.222, 1.788, 7.27], [-4.612, 2.659, 7.805], [-3.068, -0.01, 7.805], [-1.551, 2.652, 7.874], [-12.306, 0.005, 7.886], [-9.218, 0.009, 7.89], [-6.131, 0.001, 7.881], [-0.006, 5.327, 7.9], [-7.679, 2.671, 7.902], [-10.762, 2.674, 7.908], [-4.612, 2.64, 9.654], [-3.063, -0.036, 9.653], [-9.21, 0.022, 9.775], [-12.314, 0.014, 9.769], [-1.569, 2.635, 9.796], [-10.762, 2.69, 9.822], [-6.112, 0.001, 9.806], [-7.668, 2.684, 9.838], [-0.019, 0.003, 9.838], [-3.167, 1.679, 10.364], [-4.518, 4.357, 10.349], [-6.092, 1.804, 10.383], [-1.59, 4.428, 10.375], [-10.762, -0.819, 10.436], [-0.004, 1.814, 10.451], [-12.302, 1.766, 10.439], [-9.222, 1.775, 10.446], [-7.672, -0.83, 10.452], [-10.766, 2.67, 12.476], [-2.204, 2.723, 12.566], [-13.863, 2.594, 12.499], [-5.502, 0.109, 12.489], [-7.701, 2.675, 12.518], [-10.755, -0.008, 12.898], [-5.042, 2.783, 13.05], [-8.115, 0.013, 13.045], [-2.672, 0.07, 13.07], [-13.378, -0.097, 13.027], [-9.384, -1.415, 14.69], [-12.14, 1.409, 14.708], [-3.845, 4.053, 14.887], [-1.085, 1.288, 14.814], [-6.605, 1.386, 14.85], [-9.399, 1.304, 15.245], [-3.861, 1.396, 15.263], [-12.126, -1.308, 15.232], [-1.055, 3.95, 15.23], [-6.624, 4.053, 15.257], [-7.97, 0.062, 17.231], [-5.271, 2.66, 17.233], [-13.549, -0.048, 17.22], [-10.771, 2.658, 17.205], [-2.426, 0.044, 17.198], [-5.202, -0.003, 17.257], [-2.483, 2.707, 17.262], [-10.763, -0.001, 17.243], [-8.041, 2.732, 17.236], [-13.494, 2.613, 17.219], [-6.614, 4.024, 19.239], [-3.838, 1.343, 19.219], [-12.153, -1.341, 19.212], [-9.379, 1.355, 19.221], [-1.066, 4.003, 19.216], [-6.611, 1.359, 19.627], [-3.838, 4.007, 19.632], [-12.143, 1.326, 19.624], [-9.386, -1.31, 19.624], [-1.071, 1.339, 19.638], [-5.222, 0.024, 21.453], [-2.451, 2.672, 21.454], [-10.764, 0.012, 21.458], [-7.992, 2.68, 21.457], [-13.528, 2.672, 21.449], [-7.995, 0.019, 21.875], [-5.218, 2.684, 21.88], [-13.527, 0.005, 21.883], [-10.762, 2.677, 21.867], [-2.454, 0.008, 21.884], [-9.381, -1.313, 23.836], [-6.604, 1.35, 23.834], [-1.069, 1.335, 23.85], [-12.148, 1.348, 23.84], [-3.834, 4.009, 23.842], [-9.377, 1.351, 23.869], [-6.613, 4.012, 23.878], [-1.071, 4.001, 23.88], [-12.142, -1.32, 23.882], [-3.831, 1.344, 23.888], [-7.997, 0.026, 25.841], [-5.222, 2.682, 25.844], [-13.532, 0.013, 25.853], [-10.756, 2.671, 25.84], [-2.445, -0.001, 25.864], [-10.767, 0.009, 26.228], [-7.993, 2.691, 26.222], [-2.451, 2.662, 26.245], [-13.524, 2.678, 26.258], [-5.221, 0.019, 26.21], [-9.385, 1.345, 28.09], [-6.603, 4.022, 28.09], [-1.071, 3.992, 28.127], [-12.136, -1.314, 28.084], [-3.843, 1.342, 28.093], [-9.364, -1.323, 28.451], [-6.617, 1.366, 28.416], [-1.069, 1.323, 28.486], [-12.161, 1.354, 28.474], [-3.835, 4.005, 28.436], [-10.736, 0.059, 30.417], [-7.969, 2.692, 30.46], [-2.47, 2.648, 30.465], [-13.562, 2.652, 30.491], [-5.206, 0.041, 30.424], [-7.938, 0.023, 30.447], [-5.213, 2.67, 30.429], [-13.526, -0.041, 30.502], [-10.8, 2.736, 30.452], [-2.477, 0.015, 30.481]]}}], "notes_on_the_results": {"notes": ["the search could add or remove atoms at the chemical potentials given, as if from a reservoir, and the interface energy includes what that gained; had the two crystals been their only source, with pure elements left over, the same cells would give 2.32 J/m², or less if those elements reacted in turn"]}, "run_times": ["structure search with the learned potential PET-MAD (272 atoms): 1,135 s on 16 vCPUs (AMD EPYC).", "r²SCAN relaxation in our DFT code (272 atoms): 1,617 s on 60 vCPUs (AMD EPYC).", "r²SCAN single point in our DFT code (272 atoms): 2,562 s on 60 vCPUs (Intel Xeon)."]}